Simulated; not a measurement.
{"formula": "Mg6MnS8", "space_group": "Fm-3m", "property": "altermagnetism and spin splitting", "method": {"name": "r²SCAN", "program": "dft", "known_error": "Its classing of a given order agreed with a second analysis for all 137 antiferromagnets in our tests, so it is as sure as the calculated order and structure."}, "notes": ["The remaining notes are on the crystal's structure and ground state.", "r²SCAN can choose the wrong magnetic order, or give one to a crystal that really has none."], "caution": "The crystal's structure or ground state is in some doubt; see the notes after the results.", "values": {"is_altermagnet": false, "largest_spin_moment_within_a_sphere_μB": 3.12}, "structure": {"cell": {"a": 10.321}, "sites": [["Mg", "24d", 0, 0.25, 0.25], ["Mn", "4a", 0, 0, 0], ["S", "8c", 0.25, 0.25, 0.25], ["S", "24e", 0.2322, 0, 0]], "relaxed_in": "r²SCAN", "starting_structure": "a calculated one, made by putting other elements into a structure from the Materials Project or the Crystallography Open Database and relaxing it with the learned potential PET-OMat"}, "ground_state": {"method": "r²SCAN", "program": "dft", "energy_above_hull_meV_per_atom": 14, "magnetic_order": "antiferromagnetic"}, "notes_on_the_results": {"notes": ["In the calculated order, spins are opposed in 2/3 of the Mn–Mn pairs at 7.30 Å and in none at 10.32 Å. The real crystal's pattern can be another.", "It isn't an altermagnet, since a translation takes one spin's atoms to the other's, which makes the two spins' bands the same at every k-point. None of the orders that were searched is one.", "The remaining notes are on the crystal's structure and ground state.", "Without a U, the gap in r²SCAN of a compound with moments on an open d shell can be several times too narrow."]}}